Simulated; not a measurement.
{"formula": "Ca2ZnSbN", "space_group": "P4/mmm", "property": "Seebeck coefficient against doping and temperature", "of": {"carriers": "holes"}, "method": {"name": "Boltzmann equation at a constant relaxation time, on r²SCAN's bands with spin–orbit coupling", "program": "The DFT code and BoltzTraP2 26.3.1", "known_error": "In our tests on six undoped semimetals at 300 K, it had the wrong sign in four, and missed the measured coefficients by 9 to 177 μV/K. In later tests with the DFT code on ScAs and WSi₂, whose bands overlap by over 1 eV, it had the right signs, and missed their small coefficients by up to 7 μV/K. Our only test on a doped crystal whose bands overlap by over 0.1 eV in r²SCAN was Cu₃SbSe₄, which is really a semiconductor, and there it missed measured coefficients by up to 340 μV/K."}, "notes": ["Each mass is that of one parabolic band with as many holes and the same conductivity or Seebeck coefficient. Those are of the holes alone, and count the undoped crystal's own among them.", "The values without an axis are for grains of all orientations side by side.", "While one sign of carrier conducts, the coefficient depends on how the relaxation time changes with energy, and not on its length. The second set of values has scattering in proportion to the density of states, which in doped crystals missed measurements by more, nearly always falling short, and sometimes had the wrong sign. Among undoped semimetals it had the measured sign in CoSi, NbP, NbAs, TaAs and ScAs, but on r²SCAN's bands not in Fe₂VAl.", "Doping only moves the Fermi level in the static crystal's bands, which is crude at 10²¹ per cm³. Phonon drag and polarons are left out, and whether the crystal can be so doped or so heated isn't calculated."], "caution": "Some of these results are doubtful; see the notes after them.", "structure": {"cell": {"a": 4.991, "c": 4.022}, "sites": [["Ca", "2e", 0, 0.5, 0.5], ["Zn", "1a", 0, 0, 0], ["Sb", "1c", 0.5, 0.5, 0], ["N", "1b", 0, 0, 0.5]], "relaxed_in": "r²SCAN", "starting_structure": "a calculated one from the Alexandria database"}, "values": {"net_doping_per_cm3": [1e+18, 1e+19, 1e+20, 1e+21], "seebeck_coefficient_microvolt_per_K": {"300 K": [15, 15, 15, 13], "600 K": [24, 24, 26, 24], "900 K": [23, 24, 27, 32]}, "seebeck_coefficient_with_scattering_by_density_of_states_microvolt_per_K": {"300 K": [-14, -14, -12, 6], "600 K": [-30, -30, -25, 5], "900 K": [-34, -34, -32, -1]}, "seebeck_coefficient_by_axis_microvolt_per_K": {"a": {"300 K": [-2, -2, -3, -8], "600 K": [-7, -7, -7, -17], "900 K": [-18, -18, -18, -27]}, "c": {"300 K": [25, 25, 25, 19], "600 K": [42, 42, 43, 36], "900 K": [47, 47, 50, 50]}}, "conductivity_over_relaxation_time_1e18_per_ohm_m_s": {"300 K": [69, 69, 72, 98], "600 K": [69, 70, 72, 97], "900 K": [72, 72, 74, 96]}, "conductivity_over_relaxation_time_by_axis_1e18_per_ohm_m_s": {"a": {"300 K": [38, 38, 38, 34], "600 K": [38, 38, 38, 34], "900 K": [39, 38, 38, 33]}, "c": {"300 K": [130, 130, 140, 230], "600 K": [130, 130, 140, 220], "900 K": [140, 140, 150, 220]}}, "undoped_seebeck_coefficient_microvolt_per_K": {"300 K": 15, "600 K": 24, "900 K": 23}, "undoped_seebeck_coefficient_with_scattering_by_density_of_states_microvolt_per_K": {"300 K": -14, "600 K": -30, "900 K": -34}, "undoped_seebeck_coefficient_by_axis_microvolt_per_K": {"a": {"300 K": -2, "600 K": -7, "900 K": -18}, "c": {"300 K": 25, "600 K": 42, "900 K": 47}}, "undoped_conductivity_over_relaxation_time_1e18_per_ohm_m_s": {"300 K": 69, "600 K": 69, "900 K": 72}, "undoped_conductivity_over_relaxation_time_by_axis_1e18_per_ohm_m_s": {"a": {"300 K": 38, "600 K": 38, "900 K": 39}, "c": {"300 K": 130, "600 K": 130, "900 K": 140}}, "undoped_carriers_of_each_sign_per_cm3": {"300 K": 3.5e+20, "600 K": 3.8e+20, "900 K": 4.1e+20}, "fermi_level_below_the_valence_band_top_eV": {"300 K": [0.15, 0.15, 0.17, 0.32], "600 K": [0.14, 0.14, 0.16, 0.32], "900 K": [0.13, 0.13, 0.15, 0.31]}, "conductivity_mass_in_electron_masses": {"300 K": [0.29, 0.29, 0.31, 0.44], "600 K": [0.32, 0.32, 0.34, 0.45], "900 K": [0.36, 0.36, 0.37, 0.47]}, "seebeck_mass_in_electron_masses": {"300 K": [0.87, 0.88, 0.89, 0.84], "600 K": [0.9, 0.9, 0.9, 0.84], "900 K": [0.9, 0.9, 0.9, 0.83]}, "highest_power_factor_over_relaxation_time_1e10_W_per_m_K2_s": {"300 K": 2.0, "600 K": 6.3, "900 K": 9.9}, "doping_at_that_power_factor_per_cm3": {"300 K": 5e+20, "600 K": 6e+20, "900 K": 9e+20}, "seebeck_coefficient_at_that_power_factor_microvolt_per_K": {"300 K": 16, "600 K": 27, "900 K": 33}, "overlap_of_these_bands_eV": 0.71}, "ground_state": {"method": "r²SCAN", "program": "dft", "energy_above_hull_meV_per_atom": 49, "magnetic_order": "none"}, "notes_on_the_results": {"notes": ["The undoped crystal's own electrons and holes change the coefficient by 10 μV/K or more up to 10²¹ per cm³ at 300 K, up to 10²¹ at 600 K and up to 10²¹ at 900 K, and the second set's often at heavier doping and lower temperature too. Those values hang on the overlap, and on giving electrons and holes the same relaxation time. r²SCAN can close a real gap. HSE06 gives these bands no gap.", "The bands have an overlap of 0.71 eV, against an overlap of 0.81 eV without spin–orbit coupling. A narrow gap or an overlap can change much with the method, and these results with it.", "Within 0.3 eV of their top, the valence bands have maxima at a point near k = (0.29, 0, 0) (one valley). Here k is in the reciprocal axes of the conventional cell. Valleys with a barrier of under 15 meV between them count as one.", "BoltzTraP2 interpolated the bands from 659 k-points that symmetry leaves distinct, and misses further points in and around the overlap by about 1 meV.", "If the real crystal has a gap, even HSE06 may leave it too narrow or closed, since the structure was relaxed without one, which can move the bonds that set it.", "The undoped values hang on the overlap, and the coefficient above all on the assumption that electrons and holes have the same relaxation time. At 300, 600 and 900 K the two sets disagree even in its sign, so the bands alone don't settle it.", "The highest power factor is sought among the dopings of 10¹⁷ to 10²¹ per cm³ that give the coefficient the carriers' own sign, and leave the Fermi level within 0.5 eV of the overlap. At 300, 600 and 900 K its coefficient is under 100 μV/K in size, so the carriers' own conduction of heat would leave a poor thermoelectric."]}, "run_times": {"this_property": ["r²SCAN+SOC single point with band energies, 4 runs (5 atoms, 490 k-points): from 5 s (bands at 48 k-points) to 15 s (bands at 263 k-points) on 16 vCPUs (AMD EPYC), summing to 42 s.", "BoltzTraP2, band interpolation and Boltzmann transport (5 atoms, 5 bands, 659 irreducible k-points): 20 s on 4 vCPUs (Intel Xeon).", "BoltzTraP2, band interpolation and search for valleys (5 atoms, 5 bands, 659 irreducible k-points): 19 s on 4 vCPUs (Intel Xeon).", "Together these used 14 vCPU-minutes."]}}